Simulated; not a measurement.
{"material": "amorphous Si₃₀Ta₂₆Hf₂₅Ti₁₉ oxide", "family": "amorphous high-κ oxides", "design": {"base": "Hf", "second": "Ti", "second_percent": 19, "third": "Si", "third_percent": 30, "fourth": "Ta", "fourth_percent": 26, "nitrogen": 0}, "nominal_atomic_percent": {"Hf": 7.99, "O": 68.05, "Si": 9.58, "Ta": 8.31, "Ti": 6.07}, "method": "One cell of this glass, which learned potentials quenched from the melt and DFT then relaxed. One cell's values scatter about the glass's. Springs kept the hot anions from pairing. So fast a quench leaves more disorder than a real glass has, and the composition may really crystallise or unmix. VASP then calculated the cells in r²SCAN+rVV10 at one k-point, without spin. A cell counts as relaxed if no force is over 0.15 eV/Å. A learned potential proposes how the ions follow a strain or a field, and directions in which it slides are pinned. That can leave one cell's modulus a fifth too high. The moduli are Voigt's averages, an upper bound. Neighbours are counted within 1.32 times the cation's usual distance to its three nearest anions, and their means are over the cations. The mean bond length averages each kind of bond's median. The formation energy is from the elements' crystals and molecules, whose runs had their own cutoff and k-meshes, with no correction. The electrons' responses are plain r²SCAN's. The spectrum is of independent electrons on a finer mesh, with the empty bands raised by HSE06's shift. Tauc's line is fitted where α is 30,000 to 200,000 per cm, and no gap is given where it ends well below the cells' lowest transitions. The index is at 633 nm, from ε∞ in a finite field, with that spectrum's dispersion.", "check_against_measurements": {"summary": "Against measurements on dense films and bulk glasses of oxides and oxynitrides, this method's mean error, and its root-mean-square error in a change, were: density 1% low and 5% (45 cases); Young's modulus 18% low and 21% (29 cases); index 1% high and 3% (34 cases); dielectric constant κ 3% low and 37% (76 cases); Tauc gap 13% low and 23% (31 cases, and 1 with no value). Over amorphous materials of all sorts, they were 1% high and 2% for 50 bond lengths, and 1% high and 13% for 53 coordination numbers. No formation energy or thermal conductivity was compared.", "properties": {"density": {"bar": "met", "least_change_taken_as_resolved": "12%"}, "Young's modulus": {"bar": "missed, with an error in a change of 21% (23% among films), against a bar of 11% and 64% for predicting no change", "least_change_taken_as_resolved": "26%"}, "refractive index": {"bar": "missed, with an error in a change of 4.1% among films, against a bar of 3.5% and 19% for predicting no change", "least_change_taken_as_resolved": "7%"}, "dielectric constant κ": {"bar": "missed, with an error in a change of 37% (45% among films), against a bar of 15% and 90% for predicting no change", "least_change_taken_as_resolved": "57%"}, "Tauc gap": {"bar": "missed, with an error in a change of 23%, against a bar of 9% and 39% for predicting no change", "least_change_taken_as_resolved": "26%"}, "mean bond length": {"bar": "missed, with an error in a change of 2.7% among films, against a bar of 2% and 22% for predicting no change", "least_change_taken_as_resolved": "4%"}, "mean coordination number": {"bar": "missed, with an error in a change of 13% (15% among films), against a bar of 10% and 69% for predicting no change", "least_change_taken_as_resolved": "17%"}}}, "atoms_in_the_cell": {"Hf": 8, "O": 68, "Si": 10, "Ta": 8, "Ti": 6}, "density_g_per_cm3": 5.768, "youngs_modulus_gpa": 84.429, "mean_coordination": 5.125, "mean_bond_length_angstrom": 1.897, "formation_energy_ev_per_atom": -3.193, "static_dielectric_constant": 12.848, "refractive_index": 1.949, "tauc_gap_ev": 4.598, "bulk_modulus_gpa": 57.58, "shear_modulus_gpa": 33.621, "electronic_dielectric_constant": 3.673, "hse06_gap_between_levels_at_gamma_ev": 4.389, "failures": [], "structure_from_the_learned_potential": {"cubic_cell_side_angstrom": 11.09, "positions_angstrom": {"Hf": [[5.994, 4.701, 1.755], [9.375, 0.44, 5.568], [0.33, 9.416, 3.875], [8.424, 8.179, 4.416], [6.692, 2.569, 4.791], [5.756, 10.588, 0.608], [1.817, 10.742, 6.737], [3.632, 6.024, 10.26]], "O": [[8.701, 6.527, 5.637], [10.451, 7.614, 4.219], [0.945, 10.731, 2.455], [3.141, 1.879, 1.174], [8.759, 2.717, 0.123], [1.82, 7.818, 3.033], [10.836, 1.228, 10.289], [9.903, 2.805, 2.688], [9.497, 10.885, 7.447], [7.82, 9.64, 5.884], [10.303, 3.373, 9.053], [3.135, 9.47, 7.561], [0.179, 3.422, 0.581], [10.853, 4.83, 3.97], [5.289, 0.976, 10.37], [3.803, 10.183, 0.92], [4.099, 7.919, 9.695], [5.632, 3.29, 0.178], [10.279, 6.005, 1.501], [3.056, 6.688, 7.788], [7.603, 1.448, 6.451], [0.833, 10.266, 8.708], [4.133, 8.89, 3.359], [7.719, 5.333, 1.238], [7.126, 1.007, 0.924], [8.23, 7.526, 2.571], [6.344, 2.627, 8.578], [7.728, 4.105, 5.428], [1.354, 10.843, 0.01], [1.653, 2.618, 3.281], [5.375, 2.979, 6.31], [1.331, 6.35, 5.671], [5.383, 5.654, 6.196], [10.957, 8.643, 1.62], [0.945, 1.397, 7.948], [2.102, 9.186, 5.072], [4.838, 4.985, 8.842], [5.098, 10.532, 5.128], [5.916, 10.611, 2.613], [5.658, 5.576, 3.536], [10.739, 8.284, 7.075], [1.632, 5.286, 2.133], [3.738, 6.919, 4.874], [6.039, 10.967, 7.713], [8.097, 1.168, 4.011], [4.878, 2.395, 3.839], [0.269, 10.805, 5.439], [7.655, 5.093, 7.788], [3.382, 0.326, 3.325], [8.7, 7.3, 11.028], [10.31, 2.165, 6.05], [8.409, 8.56, 8.731], [9.542, 0.274, 1.604], [6.307, 7.841, 4.902], [5.311, 8.174, 7.389], [4.722, 5.857, 0.738], [1.539, 4.181, 7.347], [9.802, 9.586, 10.443], [7.035, 9.328, 10.948], [10.103, 4.799, 6.645], [1.807, 6.863, 11.033], [7.851, 0.939, 9.276], [7.085, 3.105, 2.723], [2.651, 1.28, 9.662], [3.006, 4.027, 10.385], [2.824, 1.148, 5.899], [9.468, 9.939, 4.072], [3.063, 4.051, 5.212]], "Si": [[2.962, 8.142, 4.156], [8.525, 5.095, 6.422], [10.282, 2.754, 10.549], [8.365, 8.699, 10.34], [3.822, 8.113, 8.125], [6.976, 1.21, 7.937], [5.353, 6.502, 4.811], [8.726, 6.568, 1.367], [4.65, 10.411, 3.555], [1.119, 0.641, 9.528]], "Ta": [[0.895, 6.935, 1.51], [3.157, 2.355, 4.502], [0.449, 3.818, 2.483], [8.445, 1.77, 2.219], [3.835, 2.409, 10.65], [6.061, 9.59, 6.429], [10.127, 9.409, 8.301], [5.901, 4.357, 7.511]], "Ti": [[2.546, 0.142, 1.547], [10.719, 6.067, 5.246], [7.016, 2.086, 10.497], [10.814, 10.362, 0.847], [2.555, 5.378, 6.508], [0.048, 3.029, 7.421]]}}, "structure_relaxed_by_dft": {"cubic_cell_side_angstrom": 10.927, "positions_angstrom": {"Hf": [[5.688, 4.462, 1.866], [9.213, 0.468, 5.49], [0.285, 9.305, 3.813], [8.217, 8.103, 4.284], [6.678, 2.655, 4.628], [5.78, 10.354, 0.615], [1.909, 10.639, 6.563], [3.412, 5.893, 10.167]], "O": [[8.473, 6.512, 5.603], [10.198, 7.456, 4.025], [0.973, 10.587, 2.395], [3.002, 1.881, 0.977], [8.719, 2.646, 0.262], [1.703, 7.751, 2.97], [10.764, 1.166, 10.186], [10.084, 2.315, 2.896], [9.331, 10.739, 7.37], [7.691, 9.524, 5.812], [10.234, 3.386, 9.033], [3.312, 9.376, 7.401], [0.259, 3.334, 0.731], [10.637, 4.652, 4.071], [5.309, 0.895, 10.204], [3.836, 10.025, 0.92], [3.971, 7.803, 9.713], [5.507, 3.233, 0.104], [9.937, 5.821, 1.572], [2.944, 6.653, 7.756], [7.439, 1.485, 6.332], [0.888, 10.04, 8.443], [4.061, 8.768, 3.252], [7.292, 5.258, 1.122], [6.953, 1.066, 1.038], [7.927, 7.433, 2.462], [6.007, 2.539, 8.35], [7.423, 4.136, 5.701], [1.446, 10.578, 10.858], [1.897, 2.572, 3.339], [5.073, 2.871, 5.913], [1.281, 6.382, 5.567], [5.053, 5.546, 6.156], [10.704, 8.513, 1.583], [0.907, 1.397, 7.822], [2.088, 9.142, 4.98], [4.775, 4.959, 8.741], [5.041, 10.365, 5.102], [6.042, 10.217, 2.613], [5.636, 5.526, 3.558], [10.538, 8.141, 6.638], [1.579, 5.231, 2.268], [3.605, 6.858, 4.807], [6.015, 10.739, 7.712], [7.871, 1.094, 3.943], [4.985, 2.797, 3.34], [0.27, 10.731, 5.356], [7.399, 5.199, 7.89], [3.611, 0.466, 3.221], [8.575, 7.074, 10.785], [10.07, 2.24, 5.998], [8.354, 8.271, 8.442], [9.344, 0.141, 1.459], [6.135, 7.75, 4.929], [5.359, 7.918, 7.49], [4.334, 5.569, 0.897], [1.55, 4.142, 7.146], [9.751, 9.331, 10.138], [7.019, 9.187, 10.619], [9.9, 4.874, 6.733], [1.557, 6.632, 10.849], [7.829, 1.158, 9.108], [7.367, 3.247, 2.748], [2.751, 1.077, 9.312], [2.864, 3.881, 9.97], [2.88, 1.231, 5.807], [9.29, 9.834, 3.975], [3.014, 4.226, 4.975]], "Si": [[2.871, 8.065, 4.043], [8.331, 5.196, 6.557], [10.233, 2.701, 10.492], [8.313, 8.456, 10.052], [3.826, 8.001, 8.119], [6.851, 1.199, 7.811], [5.196, 6.417, 4.789], [8.396, 6.391, 1.312], [4.719, 10.223, 3.511], [1.166, 0.546, 9.338]], "Ta": [[0.701, 6.746, 1.531], [3.473, 2.506, 4.537], [0.553, 3.653, 2.651], [8.466, 1.711, 2.211], [3.79, 2.323, 10.304], [5.951, 9.358, 6.422], [10.032, 9.187, 8.006], [5.767, 4.284, 7.403]], "Ti": [[2.589, 0.164, 1.546], [10.507, 6.046, 5.226], [6.91, 2.083, 10.422], [10.699, 10.164, 0.739], [2.539, 5.412, 6.37], [0.049, 3.03, 7.348]]}}, "run_times": ["melt and quench on the learned potential PET-MAD-S 1.6 (with VASP's single points, to correct its pressure), 6 runs (97 to 100 atoms): 5,019 to 12,192 s each on 4 vCPUs (AMD EPYC, Intel Xeon).", "r²SCAN+rVV10 relaxation in VASP, 6 runs (97 to 100 atoms): 494 to 3,596 s each on 16 vCPUs (AMD EPYC, Intel Xeon).", "r²SCAN response to a field in VASP, 4 runs (97 to 100 atoms): 1,080 to 2,137 s each on 16 vCPUs (AMD EPYC, Intel Xeon).", "r²SCAN+rVV10 force constants in VASP, 4 runs (97 to 100 atoms): 619 to 764 s each on 16 vCPUs (AMD EPYC, Intel Xeon).", "r²SCAN+rVV10 elastic constants in VASP, 5 runs (97 to 100 atoms): 1,121 to 1,490 s each on 16 vCPUs (AMD EPYC, Intel Xeon).", "HSE06 levels in VASP, 4 runs (97 to 100 atoms): 220 to 400 s each on 16 vCPUs (AMD EPYC).", "r²SCAN optical spectrum in VASP, 4 runs (97 to 100 atoms): 636 to 907 s each on 16 vCPUs (AMD EPYC, Intel Xeon).", "r²SCAN+rVV10 elastic constants in VASP, with no result: 1,452 s on 16 vCPUs (AMD EPYC)."]}